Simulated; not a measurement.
{"formula": "CaCoF6", "space_group": "R-3", "property": "orbital make-up of the electronic states", "method": {"name": "r²SCAN+U (U = 2.3 eV on Co), with Löwdin's projections of the states", "program": "our DFT code", "known_error": "In our tests on eleven compounds of Cr to Ni, VASP's U, which acts on other orbitals than our DFT code's, gave the d states 1 to 9 points more of the valence edge, in one made the lowest empty state another band's, and moved the d states' centre up by up to 0.4 eV and the anion's p down by up to 0.6 in the five where those were compared, while another choice of orbitals often changes a share by 10 to 60% of itself."}, "notes": ["Our DFT code projects the states on free atoms' orbitals, made orthogonal by Löwdin's method, and our own script averages over energy, so counts and shares are approximate.", "A shell's centre is the mean energy of the middle 80% of its filled states, over all its element's atoms, and its marks are the means around their 10% and 90% points. Its count includes its share of the bonds, so a formally empty shell has one too.", "What a shell has below the lowest energy that is counted, as in the 2s bands of N, O and F, is left out, so its count can be short.", "Energies are from the valence-band top, and states are counted down to −12 eV. A shell may have gaps between its marks, so its centre is a mean and needn't be a level. Weight in a distant band can pull a mark far out, and the centre too.", "The U lowers the filled states of the shell that it acts on and raises the empty ones, so these figures depend on its size.", "The shares of the highest filled and the lowest empty state are means over any states that are degenerate with them. Those within 0.3 eV can differ, since a flatter band nearby can outweigh that state.", "The rest of the states lies in shells that aren't named, such as most elements' outer s, or in no orbital, as between the atoms. Most metals' empty p shells aren't projected on, so their neighbours' counts and shares take in part of that weight.", "The empty d shell of Ca is projected on for the shares, and not for the counts.", "The d shell of Ca is wide enough to take in part of the neighbours' states, so its weight in the filled states can be too high.", "The remaining notes are on the crystal's structure and ground state.", "In our tests on five chlorides and bromides, the gap in r²SCAN with a U was up to 1.5 eV too narrow. We have tested no fluoride, whose gap may be several eV too narrow.", "r²SCAN+U can choose the wrong magnetic order, or give one to a crystal that really has none."], "caution": "The crystal's structure or ground state is in some doubt; see the notes after the results.", "structure": {"cell": {"a": 5.105, "c": 13.934}, "sites": [["Ca", "3a", 0, 0, 0], ["Co", "3b", 0, 0, 0.5], ["F", "18f", -0.0097, 0.2807, 0.5737]], "relaxed_in": "r²SCAN+U (U = 2.3 eV on Co)", "starting_structure": "a calculated one from the Materials Project"}, "values": {"filled_shells": {"Co 3d": {"electrons_per_atom": 6.6, "centre_eV": -3.46, "lower_mark_eV": -5.2, "upper_mark_eV": -0.3}, "F 2p": {"electrons_per_atom": 5.6, "centre_eV": -2.01, "lower_mark_eV": -4.4, "upper_mark_eV": -0.7}}, "shares_within_0.3_eV_of_the_valence_band_top_percent": {"F 2p": 55, "Co 3d": 43, "Ca 3d": 1, "the rest": 1}, "shares_within_0.3_eV_of_the_conduction_band_bottom_percent": {"Co 3d": 80, "F 2p": 19, "Ca 3d": 1, "the rest": 1}, "shares_of_the_highest_filled_state_percent": {"F 2p": 58, "Co 3d": 41, "the rest": 1}, "shares_of_the_lowest_empty_state_percent": {"Co 3d": 83, "F 2p": 15, "Ca 3d": 2}, "other_spins_edge_below_the_valence_band_top_eV": 0.39, "other_spins_edge_above_the_conduction_band_bottom_eV": 0.57, "top_and_bottom_have_opposite_spins": false}, "ground_state": {"method": "r²SCAN+U", "program": "our DFT code", "energy_above_hull_meV_per_atom": 0, "magnetic_order": "ferromagnetic", "kind_of_order_is_decided_in_this_method": false}, "notes_on_the_results": {"notes": ["The remaining notes are on the crystal's structure and ground state.", "The magnetic order is undecided, since the lowest states are too close to rank with confidence.", "The gap depends on the order: in r²SCAN+U and on the same k-points, another state, with opposed spins and no net moment, has a gap that is 0.14 eV wider.", "The electrons with a U may settle in several states, and this is the lowest that a search found in this cell."]}, "run_times": {"this_property": ["Our DFT code, r²SCAN+U single point with density of states, 2 runs (8 atoms, 6×6×6 k-mesh, 13×13×13 k-mesh for the density of states, spin-polarised): 26 to 27 s each on 16 vCPUs (AMD EPYC).", "Of these, the runs added for the analysis of the shells (methods run: r²SCAN+U) used 7.2 vCPU-minutes.", "Of these, the runs added for the analysis of the band edges (methods run: r²SCAN+U) used 6.9 vCPU-minutes.", "A calculation may also rest on runs that weren't added for it."]}}